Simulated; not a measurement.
{"material": "amorphous C₇₂Si₂₈ at 2.006 g/cm³", "family": "covalent amorphous films", "design": {"base": "C", "second": "Si", "second_percent": 28, "third": null, "third_percent": 0, "fourth": null, "fourth_percent": 0, "packing": 71}, "nominal_atomic_percent": {"C": 72.0, "Si": 28.0}, "method": "One cell of this glass, which learned potentials quenched from the melt and DFT then relaxed. One cell's values scatter about the glass's. Springs hindered gas molecules from forming while it was hot, and where there is Si they also hinder any O from bonding to C or H. The density is an input. So fast a quench leaves far more dangling bonds than a real film has, and the composition may really crystallise or unmix. VASP then calculated the cells in r²SCAN+rVV10 at one k-point, without spin. A cell counts as relaxed if no force is over 0.15 eV/Å. A learned potential proposes how the ions follow a strain or a field, and directions in which it slides are pinned. That can leave one cell's modulus a fifth too high. The moduli are Voigt's averages, an upper bound. Neighbours are counted within 0.4 Å of the sum of their covalent radii but not across four-membered rings, and their means are over the atoms other than hydrogen. The mean bond length averages each kind of bond's median, and leaves out bonds to hydrogen. The formation energy is from the elements' crystals and molecules, whose runs had their own cutoff and k-meshes, with no correction. The electrons' responses are plain r²SCAN's. The spectrum is of independent electrons on a finer mesh, with the empty bands raised by HSE06's shift. The index is at 633 nm, from ε∞ in a finite field, with that spectrum's dispersion. A defect's absorption can pull a cell's index below √ε∞.", "check_against_measurements": {"summary": "Against measurements on deposited films, at their measured densities, this method's mean error, and its root-mean-square error in a change, were: Young's modulus 15% high and 31% (9 cases, and 4 with no value); index 31% high and 76% (10 cases, and 7 with no value); dielectric constant κ 4% low and 23% (13 cases, and 1 with no value). Over amorphous materials of all sorts, they were 1% high and 2% for 50 bond lengths, and 1% high and 13% for 53 coordination numbers. The index did no better than predicting no change. No formation energy or thermal conductivity was compared.", "properties": {"Young's modulus": {"bar": "missed, with an error in a change of 31%, against a bar of 22% and 143% for predicting no change", "least_change_taken_as_resolved": "37%"}, "dielectric constant κ": {"bar": "missed, with an error in a change of 23%, against a bar of 15% and 40% for predicting no change", "least_change_taken_as_resolved": "27%"}, "mean bond length": {"bar": "missed, with an error in a change of 2.7% among films, against a bar of 2% and 22% for predicting no change", "least_change_taken_as_resolved": "4%"}, "mean coordination number": {"bar": "missed, with an error in a change of 13% (15% among films), against a bar of 10% and 69% for predicting no change", "least_change_taken_as_resolved": "17%"}}, "failed": {"refractive index": "an error in a change of 76%, against a bar of 3.5% and 18% for predicting no change"}}, "atoms_in_the_cell": {"C": 72, "Si": 28}, "density_g_per_cm3": 2.006, "youngs_modulus_gpa": 140.439, "mean_coordination": 3.28, "mean_bond_length_angstrom": 1.749, "formation_energy_ev_per_atom": 0.544, "pressure_gpa": -3.015, "bulk_modulus_gpa": 79.551, "shear_modulus_gpa": 58.236, "hse06_gap_between_levels_at_gamma_ev": 0.286, "failures": ["It gave no response to a field. Its gap in r²SCAN is under 0.25 eV, which is too narrow for a finite field."], "structure_from_the_learned_potential": {"cubic_cell_side_angstrom": 11.098, "positions_angstrom": {"C": [[5.774, 8.558, 7.364], [6.807, 9.77, 1.789], [8.16, 6.114, 1.488], [3.064, 10.525, 10.534], [7.9, 1.782, 7.053], [1.337, 6.37, 11.039], [10.097, 0.258, 1.398], [6.31, 3.774, 4.349], [1.698, 6.421, 1.309], [7.452, 4.956, 10.51], [7.541, 7.346, 1.027], [10.89, 7.172, 9.397], [10.95, 6.742, 7.077], [10.041, 8.331, 9.295], [1.972, 5.411, 3.742], [4.321, 7.808, 0.28], [9.807, 8.185, 5.504], [0.483, 10.77, 10.118], [4.211, 4.97, 3.796], [8.487, 8.512, 2.973], [0.642, 6.692, 2.237], [7.854, 10.76, 3.83], [0.167, 7.039, 10.725], [10.049, 7.285, 4.45], [6.988, 7.333, 10.837], [3.642, 4.559, 7.611], [5.372, 4.3, 3.436], [0.778, 6.07, 3.51], [8.976, 2.836, 7.156], [3.286, 2.401, 1.742], [10.607, 7.481, 1.878], [8.092, 4.895, 0.683], [2.5, 2.134, 2.718], [1.553, 5.611, 8.722], [10.21, 1.334, 5.224], [8.757, 3.728, 1.057], [4.691, 4.676, 8.732], [10.435, 2.829, 9.934], [2.06, 5.687, 10.025], [10.482, 7.878, 0.482], [8.596, 9.561, 3.925], [8.319, 0.733, 10.179], [9.015, 6.035, 2.566], [0.652, 1.711, 8.012], [7.567, 8.548, 1.918], [3.036, 6.139, 1.687], [6.986, 10.845, 2.74], [4.02, 6.524, 0.576], [10.453, 0.992, 2.302], [0.179, 5.936, 5.985], [4.252, 4.322, 6.314], [2.249, 4.752, 4.944], [9.508, 7.412, 3.049], [3.176, 5.542, 2.953], [9.888, 8.867, 7.972], [10.228, 7.966, 6.874], [7.467, 3.709, 9.726], [6.947, 6.162, 10.028], [0.375, 6.428, 8.389], [2.26, 4.825, 7.715], [5.066, 1.687, 10.093], [9.654, 10.36, 7.731], [6.596, 2.605, 7.333], [1.744, 10.624, 10.42], [3.621, 4.68, 5.101], [0.169, 2.399, 9.147], [11.018, 6.325, 4.649], [9.416, 9.445, 5.056], [1.748, 1.875, 3.788], [5.932, 10.07, 0.605], [5.867, 7.338, 7.413], [9.793, 8.814, 10.656]], "Si": [[10.343, 10.725, 5.918], [5.823, 3.012, 9.01], [4.007, 9.619, 0.849], [2.428, 1.209, 7.461], [6.531, 0.707, 11.062], [9.522, 4.103, 2.724], [8.092, 0.24, 8.302], [5.915, 10.049, 8.425], [3.776, 5.075, 10.397], [5.839, 8.705, 10.422], [3.304, 9.773, 4.844], [7.819, 4.055, 7.868], [3.977, 2.869, 0.111], [7.747, 2.893, 3.675], [8.765, 2.622, 10.594], [6.198, 5.833, 8.341], [0.262, 10.974, 8.308], [1.564, 10.159, 6.444], [2.648, 0.897, 5.137], [5.104, 3.089, 2.063], [9.784, 10.667, 10.87], [10.986, 2.038, 3.666], [4.041, 0.366, 9.164], [5.82, 3.549, 6.022], [1.126, 4.425, 6.307], [6.716, 1.488, 2.11], [10.691, 2.556, 6.604], [8.306, 1.178, 5.058]]}}, "structure_relaxed_by_dft": {"cubic_cell_side_angstrom": 11.098, "positions_angstrom": {"C": [[5.705, 8.541, 7.399], [6.794, 9.784, 1.809], [8.155, 6.118, 1.492], [3.034, 10.527, 10.547], [7.892, 1.751, 7.012], [1.352, 6.431, 11.048], [10.087, 0.235, 1.413], [6.334, 3.816, 4.334], [1.722, 6.503, 1.316], [7.426, 4.958, 10.508], [7.543, 7.359, 1.024], [10.861, 7.169, 9.409], [10.939, 6.729, 7.092], [9.989, 8.313, 9.304], [1.985, 5.423, 3.733], [4.353, 7.8, 0.259], [9.79, 8.184, 5.526], [0.447, 10.697, 10.101], [4.236, 5.024, 3.797], [8.481, 8.521, 2.971], [0.657, 6.737, 2.239], [7.863, 10.765, 3.844], [0.161, 7.067, 10.738], [10.053, 7.299, 4.445], [6.997, 7.341, 10.837], [3.639, 4.523, 7.619], [5.398, 4.368, 3.423], [0.794, 6.096, 3.507], [8.975, 2.85, 7.145], [3.309, 2.433, 1.771], [10.604, 7.516, 1.893], [8.077, 4.905, 0.681], [2.525, 2.078, 2.725], [1.557, 5.617, 8.741], [10.22, 1.338, 5.218], [8.772, 3.749, 1.038], [4.7, 4.637, 8.735], [10.475, 2.801, 9.955], [2.071, 5.728, 10.033], [10.463, 7.892, 0.502], [8.599, 9.568, 3.915], [8.3, 0.739, 10.183], [8.994, 6.032, 2.582], [0.641, 1.65, 7.998], [7.555, 8.562, 1.923], [3.06, 6.178, 1.694], [6.982, 10.857, 2.755], [4.037, 6.521, 0.577], [10.454, 0.989, 2.304], [0.201, 5.961, 5.989], [4.259, 4.32, 6.316], [2.272, 4.79, 4.945], [9.508, 7.423, 3.043], [3.189, 5.556, 2.941], [9.844, 8.849, 7.973], [10.204, 7.952, 6.897], [7.464, 3.716, 9.719], [6.934, 6.163, 10.016], [0.362, 6.42, 8.403], [2.255, 4.813, 7.73], [5.081, 1.674, 10.092], [9.64, 10.338, 7.699], [6.57, 2.573, 7.309], [1.708, 10.604, 10.425], [3.648, 4.725, 5.102], [0.175, 2.34, 9.142], [11.047, 6.368, 4.646], [9.444, 9.441, 5.049], [1.776, 1.796, 3.795], [5.907, 10.092, 0.622], [5.806, 7.314, 7.392], [9.75, 8.809, 10.655]], "Si": [[10.391, 10.735, 5.902], [5.835, 2.996, 8.997], [3.995, 9.609, 0.829], [2.423, 1.157, 7.459], [6.521, 0.726, 11.068], [9.559, 4.126, 2.717], [8.08, 0.255, 8.289], [5.882, 10.034, 8.439], [3.785, 5.048, 10.394], [5.846, 8.714, 10.428], [3.388, 9.719, 4.855], [7.807, 4.039, 7.845], [4.012, 2.852, 0.113], [7.756, 2.92, 3.638], [8.782, 2.637, 10.575], [6.211, 5.819, 8.319], [0.27, 10.899, 8.285], [1.613, 10.082, 6.433], [2.698, 0.858, 5.169], [5.081, 3.158, 2.061], [9.737, 10.678, 10.875], [11.027, 2.027, 3.677], [4.031, 0.371, 9.198], [5.818, 3.543, 6.005], [1.137, 4.43, 6.294], [6.666, 1.51, 2.137], [10.677, 2.557, 6.614], [8.3, 1.212, 5.067]]}}, "run_times": ["melt and quenches on learned NEPs in LAMMPS, and an anneal on PET-MAD-S 1.6, 6 runs (100 atoms): 3,841 to 4,597 s each on 4 vCPUs (AMD EPYC).", "r²SCAN+rVV10 relaxation in VASP, 4 runs (100 atoms): 391 to 1,831 s each on 16 vCPUs (AMD EPYC, Intel Xeon).", "a step, with no result, 4 runs: 64 to 111 s each on 16 vCPUs (AMD EPYC).", "r²SCAN+rVV10 elastic constants in VASP, 4 runs (100 atoms): 758 to 1,757 s each on 16 vCPUs (AMD EPYC).", "HSE06 levels in VASP, 4 runs (100 atoms): 110 to 920 s each on 16 vCPUs (AMD EPYC).", "r²SCAN optical spectrum in VASP, 4 runs (100 atoms): 379 to 829 s each on 16 vCPUs (AMD EPYC, Intel Xeon)."]}